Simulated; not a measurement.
{"formula": "TiGeTe6", "space_group": "C2/m", "property": "point defect", "of": {"defect": "I on Te's site", "site": ["Te", "4i", 0.3456, 0, 0.9812]}, "method": {"name": "r²SCAN+rVV10 supercell at one k-point, searched from several starting structures in PBEsol, corrected for its size, and set against HSE06's band edges", "program": "VASP 6.6.1, with our DFT code for the band edges and the permittivity, and pydefect 0.10.1 for the correction"}, "notes": ["I₂ is taken as no richer than at 1000 K and 1 bar, and all else is at 0 K."], "caution": "Some of these results are doubtful; see the notes after them.", "values": {"host_band_gap_eV": 0.56, "stable_charges": [1, 0, -1], "transition_levels": [{"charges": "+1/0", "above_valence_band_eV": 0.56, "below_conduction_band_eV": 0.0, "kind": "shallow donor"}, {"charges": "0/-1", "above_valence_band_eV": 0.56, "below_conduction_band_eV": 0.0}], "formation_energy_with_fermi_level_at_valence_band_top_eV": {"+1": 0.72, "0": 1.28, "-1": 1.84}, "formation_energy_with_fermi_level_in_mid_gap_eV": 1.0, "growth_for_these_energies": {"favours_the_defect": "most", "chemical_potentials_from_elements_at_0_K_eV": {"I": -1.06, "Te": -0.04}, "in_equilibrium_with": ["I₂ gas at 1000 K and 1 bar", "solid GeTe from Alexandria", "solid TiTe₂ from the Materials Project"]}}, "structure": {"cell": {"a": 14.289, "b": 3.916, "c": 17.631, "beta": 104.96}, "sites": [["Ti", "4i", 0.2357, 0, 0.2598], ["Ge", "4i", 0.2203, 0, 0.4066], ["Te", "4i", 0.0893, 0, 0.1163], ["Te", "4i", 0.1281, 0, 0.6545], ["Te", "4i", 0.1831, 0, 0.8202], ["Te", "4i", 0.3456, 0, 0.9812], ["Te", "4i", 0.3746, 0, 0.5361], ["Te", "4i", 0.4149, 0, 0.7459]], "relaxed_in": "r²SCAN+rVV10", "starting_structure": "a calculated one from the Materials Project"}, "ground_state": {"method": "r²SCAN+rVV10", "program": "our DFT code", "energy_above_hull_meV_per_atom": 0, "magnetic_order": "none"}, "notes_on_the_results": {"notes": ["Charges from +1 to −1 were calculated, in a supercell of 80 atoms whose images lie 12.1 Å apart. There, at one mean-value k-point, away from Γ, VASP relaxed 13 defect structures with PBEsol, and then, with r²SCAN+rVV10, the best at each charge that the defect held. A relaxation stops, often at its first step in the second functional, once it is predicted to gain under 4 meV more in the first or 8 meV in the second, and that gain is counted. One that runs out of steps may have up to 50 meV left. The size correction (after Kumagai and Oba) uses a static permittivity of 9 to 66 by axis, from our DFT code's perturbation theory with r²SCAN. That functional gives this crystal a direct gap of only 0.53 eV, so the permittivity is a rough one, from a coarse k-mesh that avoids the points of high symmetry. Of three sites it is on the one that is lowest at a charge of +1, by 0.26 and 0.76 eV in PBEsol. Its other charges were started only there, and on another site its levels may differ. Of the six sites that Te has, only three were calculated.", "Aligned by the mean electrostatic potential, HSE06's valence-band top lies 0.06 eV below r²SCAN+rVV10's, and its conduction-band bottom 0.12 eV above r²SCAN+rVV10's, whose gap is 0.38 eV with the supercell's settings. These values leave out spin–orbit coupling, which narrows the ground state's gap by 0.05 eV. Unless it is said below, a deep level stays put while those edges move, so its depth changes by that edge's shift.", "The level (+1/0) is shallow: no deeper state of its electron was found by a search that began in PBEsol, and a hydrogen-like model with a calculated band mass of 0.27 free-electron masses binds it by under 0.01 eV.", "At a charge of +1, it has 5 Te at 3.19 to 3.70 Å, where Te had 5 Te at 2.91 to 3.56 Å. At a charge of −1, it has 7 Te at 3.22 to 3.90 Å, where Te had 7 Te at 2.91 to 3.92 Å.", "The level (0/−1) lies so near the conduction-band bottom that the charge −1 may not be stable. Only the nearest neighbours are listed, so longer bonds may be left out.", "The remaining notes are on the crystal's structure and ground state.", "In r²SCAN+rVV10, a gap as narrow as this crystal's is often half the real one, or less."], "on_the_method": {"known_error": "Twenty donors' levels were 0.15 eV from measured ones on average, but the seven deeper than 0.1 eV were 0.4 off and the worst 1.4; formation energies were 0.5 eV off for Schottky and Frenkel pairs, nearly all in halides, and a like calculation of neutral oxygen vacancies was 0.8 eV off."}}, "run_times": {"this_property": ["Our DFT code, r²SCAN single point (16 atoms, 24 k-points): 12 s on 4 vCPUs (AMD EPYC).", "Our DFT code, r²SCAN single point (16 atoms, 90 k-points): 7 s on 16 vCPUs (AMD EPYC).", "Our DFT code, r²SCAN single point with band energies, 4 runs (16 atoms, 60 k-points): from 11 s (bands at 11 k-points) to 37 s (bands at 88 k-points) on 16 vCPUs (AMD EPYC), summing to 91 s.", "Our DFT code, HSE06 single point with band energies (16 atoms, 40 k-points, bands at 9 k-points): 6.9 min on 32 vCPUs (AMD EPYC).", "Our DFT code, HSE06 single point (16 atoms, 40 k-points): 4.3 min on 32 vCPUs (AMD EPYC).", "Our DFT code, r²SCAN single point with band energies (16 atoms, 48 k-points, bands at 4 k-points): 25 s on 4 vCPUs (AMD EPYC).", "Our DFT code, r²SCAN DFPT permittivity and Born charges with their ground state (16 atoms, 24 k-points): 7.0 min on 16 vCPUs (AMD EPYC).", "Our DFT code, r²SCAN DFPT Γ-point phonons with their ground state (16 atoms, 24 k-points): 36 min on 16 vCPUs (AMD EPYC).", "pydefect, finite-size charge corrections, 12 runs: 2 to 4 s each on 4 vCPUs (AMD EPYC), summing to 34 s.", "Its runs, timed or not, include those on the perfect crystal, and any on an element, but not those behind its hull of competing phases."]}}